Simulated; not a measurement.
{"formula": "K2ZrOsO6", "space_group": "Fm-3m", "property": "band gap", "method": {"name": "HSE06, without phonons or spin–orbit coupling", "program": "dft", "known_error": "In our one test on a magnet of a 4d or 5d metal HSE06's gap was about 2 eV wider than the measured one, and in 44 magnetic insulators of 3d metals it missed by 0.7 eV on average."}, "notes": ["Whether the gap is direct is judged in the zone of the magnetic cell, which is twice as large as the crystal's primitive cell and folds its bands.", "HSE06 with spin–orbit coupling isn't set up here for magnets.", "Spin–orbit coupling, which is left out, may change this gap.", "An atomic sphere holds only a third to three quarters of a 4d or 5d ion's spin.", "The remaining notes are on the crystal's structure and ground state.", "Without a U, r²SCAN can turn an insulating oxide or halide with moments into a metal.", "The magnetic orders were compared without spin–orbit coupling, which is strong on Os, and can change which is lowest.", "r²SCAN can give a metal moments that are too large, or that the real one lacks, and can choose the wrong order."], "caution": "Some of these results are doubtful; see the notes after them.", "values": {"band_gap_eV": 0.11, "gap_type": "indirect", "least_direct_gap_eV": 0.95, "band_gap_with_spin_orbit_eV": null, "sizes_of_the_largest_moments_within_atomic_spheres_μB": {"Os": 0.86}}, "structure": {"cell": {"a": 8.014}, "sites": [["K", "8c", 0.25, 0.25, 0.25], ["Zr", "4a", 0, 0, 0], ["Os", "4b", 0.5, 0.5, 0.5], ["O", "24e", 0.2612, 0, 0]], "relaxed_in": "r²SCAN", "starting_structure": "a calculated one from the Alexandria database"}, "ground_state": {"method": "r²SCAN", "program": "dft", "energy_above_hull_meV_per_atom": 0, "band_gap_eV": 0.0, "band_gap_with_spin_orbit_eV": 0.0, "magnetic_order": "antiferromagnetic"}, "notes_on_the_results": {"notes": ["HSE06's state is the lower of two that were found with the d or f orbitals filled differently, by 10 meV per atom.", "HSE06 can hold up moments and open a false gap in a compound of a 4d or 5d metal that is really a metal, as many ruthenates and molybdates are."]}, "run_times": {"this_property": ["HSE06 single point with band energies, 5 runs (20 atoms, 64 k-points, spin-polarised): from 2.5 min (bands at 4 k-points) to 6.6 min (bands at 19 k-points) on 16 vCPUs (Intel Xeon), summing to 21 min.", "PBEsol+U single point (20 atoms, 16 k-points, spin-polarised): 10 s on 4 vCPUs (Intel Xeon).", "PBEsol+U search for the lowest filling of the orbitals (20 atoms, 16 k-points, spin-polarised, light settings): 8.6 min on 4 vCPUs (Intel Xeon).", "PBEsol+U single point, 3 runs (20 atoms, 16 k-points, spin-polarised): 21 to 35 s each on 4 vCPUs (Intel Xeon), summing to 77 s.", "Together these used 6.3 vCPU-hours."]}}